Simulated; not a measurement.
{"formula": "Ba8Zr3Sb4O24", "space_group": "I4/mmm", "property": "refractive index and optical absorption", "method": {"name": "r²SCAN by independent particles, moved to HSE06's gap, without excitons, local fields, phonons or spin–orbit coupling", "program": "dft", "known_error": "In our tests on 54 crystals with direct gaps over 1.2 eV, it missed the refractive index measured below the gap by 3% on average, while Abbe numbers were about a quarter too high, and absorption near the edge was often only half the measured."}, "notes": ["If p, d or f levels of Sb form a band edge, spin–orbit coupling mixes them, which can brighten a weak or forbidden transition, though not one that parity forbids, and can shrink the spread between polarisations.", "Coordinates of k are in the reciprocal axes of the conventional cell.", "The remaining notes are on the crystal's structure and ground state.", "The gap in r²SCAN is typically 20 to 30% too narrow, by our tests."], "values": {"refractive_index_at_long_wavelengths": 1.97, "electronic_permittivity": 3.88, "refractive_index_at_589_nm": 2.0, "birefringence_at_long_wavelengths": 0.003, "birefringence_at_589_nm": 0.004, "abbe_number": 43, "onset_of_direct_absorption_at_1_per_μm_eV": 5.93, "onset_above_band_gap_eV": 0.83, "onset_of_direct_absorption_at_10_per_μm_eV": 6.26, "direct_absorption_at_589_nm_per_μm": 0, "efficiency_of_an_ideal_solar_cell_0.5_μm_thick_by_direct_absorption_percent": 0.0}, "structure": {"cell": {"a": 8.278, "c": 16.678}, "sites": [["Ba", "16m", 0.2332, 0.2332, 0.3819], ["Zr", "2a", 0, 0, 0], ["Zr", "4d", 0, 0.5, 0.25], ["Sb", "4c", 0, 0.5, 0], ["Sb", "4e", 0, 0, 0.2426], ["O", "4e", 0, 0, 0.1251], ["O", "4e", 0, 0, 0.3576], ["O", "8g", 0, 0.5, 0.1237], ["O", "8i", 0.2528, 0, 0], ["O", "8j", 0.2295, 0.5, 0], ["O", "16n", 0, 0.2458, 0.2438]], "relaxed_in": "r²SCAN", "starting_structure": "a calculated one from the Materials Project"}, "ground_state": {"method": "r²SCAN", "program": "dft", "energy_above_hull_meV_per_atom": 0, "magnetic_order": "none"}, "notes_on_the_results": {"notes": ["Every transition is moved up by 1.09 eV, which makes the least direct gap 5.10 eV, as in HSE06. That is also its band gap. The calculated cell is nearly 4 copies of a smaller one, whose bands it folds together, so the least direct gap here may be an indirect gap of that smaller cell.", "The transition across r²SCAN's least direct gap, at the zone-boundary point k = (0, 0, 1) in this cell's folded zone, is forbidden or nearly so: its Kane energy 2|p|²/m is under 0.01 eV. The first transition at that point whose mean Kane energy is 1 eV or more lies 0.95 eV higher.", "Direct absorption that is under 1 per μm, but can still matter in a thick piece, begins at the least direct gap of 5.10 eV.", "Some polarisation reaches 1 per μm at 5.91 eV, and at 6.04 eV all of them do, a spread of 0.13 eV. By axis, it is first reached at 5.91 eV across c and 6.04 eV along c.", "Up to 12 eV, the mean ε₂, smoothed by 0.1 eV, has peaks of 5.2 at 7.1 eV and 5.4 at 10.6 eV.", "The onsets share the error of HSE06's gap. In our tests on crystals other than halides to which it gave 4 to 6 eV, HSE06 missed 14 measured band gaps by 0.4 eV on average, nearly always too narrow, and 28 edges of absorption by as much, either way."]}, "run_times": {"this_property": ["HSE06 single point with band energies (39 atoms, 16 k-points, bands at 2 k-points): 44 s on 16 vCPUs (AMD EPYC).", "r²SCAN single point with independent-particle optics (39 atoms, 32 k-points, 335 bands, k·p interpolation between the k-points): 2.8 min on 4 vCPUs (AMD EPYC).", "r²SCAN single point with independent-particle optics (39 atoms, 32 k-points, 1 k-point for the optics, 124 empty bands): 95 s on 4 vCPUs (AMD EPYC).", "Together these used 29 vCPU-minutes."]}}